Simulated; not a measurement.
{"material": "amorphous Ba₀.₅P₀.₅O₁.₅N₀.₁₇ on GaN", "family": "amorphous insulators on GaN and silicon carbide", "design": {"channel": "GaN", "host": "Ba", "guest": "P", "share": 0.5, "nitrogen": 0.1}, "what": "one periodic stack of amorphous Ba₀.₅P₀.₅O₁.₅N₀.₁₇ and GaN(0001), with two interfaces", "formula": "Ba20Ga120H18N128O67P20", "method": "Quenched from the melt with the learned potential PET-MAD, and partly relaxed in r²SCAN with the channel's inner planes held. The barriers use this stack's line-up, HSE06 edges for the channel, and dielectric-dependent PBE0 edges for the vibrating glass. The channel is two mirrored halves, whose backs are capped with hydrogen and face each other across a gap.", "check_against_measurements": {"summary": "Barriers for holes were compared with 18 photoemission values from three groups, mostly of simple oxides on GaN. A change of insulator within one group's values was 0.63 eV off, against 1.03 eV for predicting no change, but among the metal oxides alone it was hardly better than predicting no change. Barriers for electrons failed the same check (1.6 eV off, no better than no change), and oxynitrides, the interface's own dipole and the other properties are unchecked.", "properties": {"barrier for holes": {"bar": "missed, with an error in a change of 0.63 eV, where 0.5 was allowed and predicting no change gives 1.03", "least_change_taken_as_resolved": "0.65 eV"}}, "failed": {"barrier for electrons": "an error in a change of 1.63 eV, against a bar of 0.50 and 1.60 for predicting no change"}}, "known_limit": "Against 12 measured cases on GaN and SiC, ten of this method's conduction edges were within about 0.8 eV, as often high as low. MgO's was about 3 eV too low, and that of an oxide of Al and Ti 1.5 eV too high. So a change in the barrier for electrons between insulators was no better than predicting none.", "caveats": ["By our own rule, a cell is partly crystallised if its cations' strongest Bragg peak is over half a perfect crystal's. Glassy ones have 0.15 to 0.4 of it, and some lie between.", "The hybrid's gaps of these glasses can miss those of real films by about 2 eV either way. Silica's is 9.9 eV against a measured 8.9 (Afanas'ev and Stesmans, 2000), and MgO's barriers on GaN are 2.3 eV for holes and 0.1 for electrons, against a measured 1.2 and 2.8 (Supardan and colleagues, 2019)."], "quench_ps": 13.8, "partly_crystallised": false, "strongest_bragg_peak_of_the_cations": 0.269, "barriers_ev": {"electrons": 4.042, "holes": -0.231}, "r2scan_gap_at_one_k_point_ev": 0.388, "largest_force_left_ev_angstrom": 0.41, "structure_from_learned_potential": {"lattice_angstrom": [[9.567, 5.524, 0.0], [-9.567, 5.524, 0.0], [0.0, 0.0, 49.274]], "sites_fractional": [["Ga", 0.9953, 0.4967, 0.5679], ["Ga", 0.1633, 0.8285, 0.5695], ["Ga", 0.9946, 0.9938, 0.573], ["Ga", 0.1682, 0.3296, 0.5684], ["Ga", 0.3314, 0.6694, 0.5699], ["Ga", 0.3299, 0.1649, 0.5711], ["Ga", 0.496, 0.4954, 0.5702], ["Ga", 0.6673, 0.836, 0.5676], ["Ga", 0.5027, 0.0006, 0.568], ["Ga", 0.6646, 0.3323, 0.5661], ["Ga", 0.8351, 0.6647, 0.569], ["Ga", 0.8328, 0.1636, 0.5683], ["N", 0.1632, 0.6623, 0.5563], ["N", 0.3325, 0.998, 0.5579], ["N", 0.1614, 0.1599, 0.5567], ["N", 0.3333, 0.503, 0.557], ["N", 0.4977, 0.8317, 0.5558], ["N", 0.497, 0.3316, 0.556], ["N", 0.6651, 0.6647, 0.5585], ["N", 0.8341, 0.999, 0.5556], ["N", 0.6681, 0.1672, 0.5552], ["N", 0.8319, 0.4991, 0.5546], ["N", 0.9994, 0.8302, 0.5567], ["N", 0.0005, 0.3313, 0.5573], ["Ga", 0.1666, 0.6665, 0.5166], ["Ga", 0.333, 0.0003, 0.5173], ["Ga", 0.1654, 0.1646, 0.5173], ["Ga", 0.3335, 0.5009, 0.517], ["Ga", 0.4994, 0.8328, 0.5163], ["Ga", 0.4987, 0.3328, 0.5165], ["Ga", 0.6663, 0.6659, 0.5171], ["Ga", 0.8348, 0.0001, 0.5166], ["Ga", 0.6672, 0.1666, 0.5159], ["Ga", 0.8335, 0.5004, 0.5157], ["Ga", 0.0001, 0.8337, 0.5171], ["Ga", 0.0003, 0.3329, 0.5167], ["N", 0.0, 0.5, 0.5037], ["N", 0.1667, 0.8333, 0.5037], ["N", 0.0, 0.0, 0.5037], ["N", 0.1667, 0.3333, 0.5037], ["N", 0.3333, 0.6667, 0.5037], ["N", 0.3333, 0.1667, 0.5037], ["N", 0.5, 0.5, 0.5037], ["N", 0.6667, 0.8333, 0.5037], ["N", 0.5, 0.0, 0.5037], ["N", 0.6667, 0.3333, 0.5037], ["N", 0.8333, 0.6667, 0.5037], ["N", 0.8333, 0.1667, 0.5037], ["Ga", 0.0, 0.5, 0.464], ["Ga", 0.1667, 0.8333, 0.464], ["Ga", 0.0, 0.0, 0.464], ["Ga", 0.1667, 0.3333, 0.464], ["Ga", 0.3333, 0.6667, 0.464], ["Ga", 0.3333, 0.1667, 0.464], ["Ga", 0.5, 0.5, 0.464], ["Ga", 0.6667, 0.8333, 0.464], ["Ga", 0.5, 0.0, 0.464], ["Ga", 0.6667, 0.3333, 0.464], ["Ga", 0.8333, 0.6667, 0.464], ["Ga", 0.8333, 0.1667, 0.464], ["N", 0.1667, 0.6667, 0.451], ["N", 0.3333, 1.0, 0.451], ["N", 0.1667, 0.1667, 0.451], ["N", 0.3333, 0.5, 0.451], ["N", 0.5, 0.8333, 0.451], ["N", 0.5, 0.3333, 0.451], ["N", 0.6667, 0.6667, 0.451], ["N", 0.8333, 1.0, 0.451], ["N", 0.6667, 0.1667, 0.451], ["N", 0.8333, 0.5, 0.451], ["N", 0.0, 0.8333, 0.451], ["N", 1.0, 0.3333, 0.451], ["Ga", 0.1667, 0.6667, 0.4113], ["Ga", 0.3333, 1.0, 0.4113], ["Ga", 0.1667, 0.1667, 0.4113], ["Ga", 0.3333, 0.5, 0.4113], ["Ga", 0.5, 0.8333, 0.4113], ["Ga", 0.5, 0.3333, 0.4113], ["Ga", 0.6667, 0.6667, 0.4113], ["Ga", 0.8333, 1.0, 0.4113], ["Ga", 0.6667, 0.1667, 0.4113], ["Ga", 0.8333, 0.5, 0.4113], ["Ga", 0.0, 0.8333, 0.4113], ["Ga", 1.0, 0.3333, 0.4113], ["N", 0.0, 0.5, 0.3983], ["N", 0.1667, 0.8333, 0.3983], ["N", 0.0, 0.0, 0.3983], ["N", 0.1667, 0.3333, 0.3983], ["N", 0.3333, 0.6667, 0.3983], ["N", 0.3333, 0.1667, 0.3983], ["N", 0.5, 0.5, 0.3983], ["N", 0.6667, 0.8333, 0.3983], ["N", 0.5, 0.0, 0.3983], ["N", 0.6667, 0.3333, 0.3983], ["N", 0.8333, 0.6667, 0.3983], ["N", 0.8333, 0.1667, 0.3983], ["Ga", 0.0, 0.5, 0.3586], ["Ga", 0.1667, 0.8333, 0.3586], ["Ga", 0.0, 0.0, 0.3586], ["Ga", 0.1667, 0.3333, 0.3586], ["Ga", 0.3333, 0.6667, 0.3586], ["Ga", 0.3333, 0.1667, 0.3586], ["Ga", 0.5, 0.5, 0.3586], ["Ga", 0.6667, 0.8333, 0.3586], ["Ga", 0.5, 0.0, 0.3586], ["Ga", 0.6667, 0.3333, 0.3586], ["Ga", 0.8333, 0.6667, 0.3586], ["Ga", 0.8333, 0.1667, 0.3586], ["N", 0.1667, 0.6667, 0.3456], ["N", 0.3333, 1.0, 0.3456], ["N", 0.1667, 0.1667, 0.3456], ["N", 0.3333, 0.5, 0.3456], ["N", 0.5, 0.8333, 0.3456], ["N", 0.5, 0.3333, 0.3456], ["N", 0.6667, 0.6667, 0.3456], ["N", 0.8333, 1.0, 0.3456], ["N", 0.6667, 0.1667, 0.3456], ["N", 0.8333, 0.5, 0.3456], ["N", 0.0, 0.8333, 0.3456], ["N", 1.0, 0.3333, 0.3456], ["H", 0.3333, 1.0, 0.3249], ["H", 0.1667, 0.1667, 0.3249], ["H", 0.3333, 0.5, 0.3249], ["H", 0.5, 0.8333, 0.3249], ["H", 0.6667, 0.6667, 0.3249], ["H", 0.6667, 0.1667, 0.3249], ["H", 0.8333, 0.5, 0.3249], ["H", 0.0, 0.8333, 0.3249], ["H", 1.0, 0.3333, 0.3249], ["Ga", 0.0011, 0.4984, 0.0011], ["Ga", 0.1658, 0.8364, 0.0012], ["Ga", 0.9983, 1.0, 0.0011], ["Ga", 0.1666, 0.3354, 0.0021], ["Ga", 0.3357, 0.6703, 0.9956], ["Ga", 0.3282, 0.1632, 0.0016], ["Ga", 0.5, 0.5004, 0.0024], ["Ga", 0.6647, 0.8292, 0.0015], ["Ga", 0.5018, 0.008, 0.9993], ["Ga", 0.6678, 0.3328, 0.9997], ["Ga", 0.8298, 0.6659, 0.0027], ["Ga", 0.8383, 0.172, 0.0022], ["N", 0.1686, 0.6688, 0.0111], ["N", 0.333, 0.9998, 0.0137], ["N", 0.1636, 0.1676, 0.014], ["N", 0.3339, 0.5047, 0.0122], ["N", 0.4995, 0.8371, 0.0109], ["N", 0.4982, 0.3305, 0.0123], ["N", 0.6646, 0.6655, 0.0154], ["N", 0.8313, 0.9994, 0.0124], ["N", 0.6699, 0.1686, 0.0133], ["N", 0.8341, 0.4995, 0.0126], ["N", 0.9973, 0.8326, 0.0138], ["N", 0.0024, 0.3363, 0.0152], ["Ga", 0.1679, 0.667, 0.052], ["Ga", 0.3337, 0.9999, 0.0532], ["Ga", 0.1662, 0.1669, 0.0534], ["Ga", 0.3334, 0.5017, 0.0525], ["Ga", 0.4991, 0.8336, 0.0518], ["Ga", 0.5001, 0.3327, 0.0528], ["Ga", 0.6665, 0.6667, 0.0542], ["Ga", 0.8332, 0.9998, 0.0529], ["Ga", 0.6667, 0.1666, 0.0529], ["Ga", 0.8334, 0.4993, 0.0529], ["Ga", 0.9999, 0.8334, 0.0534], ["Ga", 0.0004, 0.3338, 0.054], ["N", 0.0, 0.5, 0.0657], ["N", 0.1667, 0.8333, 0.0657], ["N", 0.0, 0.0, 0.0657], ["N", 0.1667, 0.3333, 0.0657], ["N", 0.3333, 0.6667, 0.0657], ["N", 0.3333, 0.1667, 0.0657], ["N", 0.5, 0.5, 0.0657], ["N", 0.6667, 0.8333, 0.0657], ["N", 0.5, 0.0, 0.0657], ["N", 0.6667, 0.3333, 0.0657], ["N", 0.8333, 0.6667, 0.0657], ["N", 0.8333, 0.1667, 0.0657], ["Ga", 0.0, 0.5, 0.1054], ["Ga", 0.1667, 0.8333, 0.1054], ["Ga", 0.0, 0.0, 0.1054], ["Ga", 0.1667, 0.3333, 0.1054], ["Ga", 0.3333, 0.6667, 0.1054], ["Ga", 0.3333, 0.1667, 0.1054], ["Ga", 0.5, 0.5, 0.1054], ["Ga", 0.6667, 0.8333, 0.1054], ["Ga", 0.5, 0.0, 0.1054], ["Ga", 0.6667, 0.3333, 0.1054], ["Ga", 0.8333, 0.6667, 0.1054], ["Ga", 0.8333, 0.1667, 0.1054], ["N", 0.1667, 0.6667, 0.1184], ["N", 0.3333, 1.0, 0.1184], ["N", 0.1667, 0.1667, 0.1184], ["N", 0.3333, 0.5, 0.1184], ["N", 0.5, 0.8333, 0.1184], ["N", 0.5, 0.3333, 0.1184], ["N", 0.6667, 0.6667, 0.1184], ["N", 0.8333, 1.0, 0.1184], ["N", 0.6667, 0.1667, 0.1184], ["N", 0.8333, 0.5, 0.1184], ["N", 0.0, 0.8333, 0.1184], ["N", 1.0, 0.3333, 0.1184], ["Ga", 0.1667, 0.6667, 0.1581], ["Ga", 0.3333, 1.0, 0.1581], ["Ga", 0.1667, 0.1667, 0.1581], ["Ga", 0.3333, 0.5, 0.1581], ["Ga", 0.5, 0.8333, 0.1581], ["Ga", 0.5, 0.3333, 0.1581], ["Ga", 0.6667, 0.6667, 0.1581], ["Ga", 0.8333, 1.0, 0.1581], ["Ga", 0.6667, 0.1667, 0.1581], ["Ga", 0.8333, 0.5, 0.1581], ["Ga", 0.0, 0.8333, 0.1581], ["Ga", 1.0, 0.3333, 0.1581], ["N", 0.0, 0.5, 0.1711], ["N", 0.1667, 0.8333, 0.1711], ["N", 0.0, 0.0, 0.1711], ["N", 0.1667, 0.3333, 0.1711], ["N", 0.3333, 0.6667, 0.1711], ["N", 0.3333, 0.1667, 0.1711], ["N", 0.5, 0.5, 0.1711], ["N", 0.6667, 0.8333, 0.1711], ["N", 0.5, 0.0, 0.1711], ["N", 0.6667, 0.3333, 0.1711], ["N", 0.8333, 0.6667, 0.1711], ["N", 0.8333, 0.1667, 0.1711], ["Ga", 0.0, 0.5, 0.2108], ["Ga", 0.1667, 0.8333, 0.2108], ["Ga", 0.0, 0.0, 0.2108], ["Ga", 0.1667, 0.3333, 0.2108], ["Ga", 0.3333, 0.6667, 0.2108], ["Ga", 0.3333, 0.1667, 0.2108], ["Ga", 0.5, 0.5, 0.2108], ["Ga", 0.6667, 0.8333, 0.2108], ["Ga", 0.5, 0.0, 0.2108], ["Ga", 0.6667, 0.3333, 0.2108], ["Ga", 0.8333, 0.6667, 0.2108], ["Ga", 0.8333, 0.1667, 0.2108], ["N", 0.1667, 0.6667, 0.2238], ["N", 0.3333, 1.0, 0.2238], ["N", 0.1667, 0.1667, 0.2238], ["N", 0.3333, 0.5, 0.2238], ["N", 0.5, 0.8333, 0.2238], ["N", 0.5, 0.3333, 0.2238], ["N", 0.6667, 0.6667, 0.2238], ["N", 0.8333, 1.0, 0.2238], ["N", 0.6667, 0.1667, 0.2238], ["N", 0.8333, 0.5, 0.2238], ["N", 0.0, 0.8333, 0.2238], ["N", 1.0, 0.3333, 0.2238], ["H", 0.3333, 1.0, 0.2445], ["H", 0.1667, 0.1667, 0.2445], ["H", 0.3333, 0.5, 0.2445], ["H", 0.5, 0.8333, 0.2445], ["H", 0.6667, 0.6667, 0.2445], ["H", 0.6667, 0.1667, 0.2445], ["H", 0.8333, 0.5, 0.2445], ["H", 0.0, 0.8333, 0.2445], ["H", 1.0, 0.3333, 0.2445], ["O", 0.9393, 0.7254, 0.7619], ["O", 0.8508, 0.9755, 0.7745], ["Ba", 0.9813, 0.6142, 0.6874], ["O", 0.7951, 0.0012, 0.8735], ["P", 0.1515, 0.0001, 0.9525], ["O", 0.1524, 0.7954, 0.6071], ["N", 0.4198, 0.493, 0.7279], ["Ba", 0.8956, 0.8785, 0.7222], ["O", 0.6555, 0.1906, 0.6895], ["O", 0.2302, 0.4994, 0.6957], ["P", 0.585, 0.1922, 0.9441], ["O", 0.9839, 0.5355, 0.7462], ["O", 0.1531, 0.8687, 0.9641], ["O", 0.7529, 0.2325, 0.7361], ["P", 0.9042, 0.6637, 0.862], ["O", 0.3863, 0.0268, 0.7366], ["O", 0.3494, 0.0846, 0.6891], ["N", 0.4591, 0.31, 0.8254], ["O", 0.7928, 0.6484, 0.9652], ["Ba", 0.4739, 0.896, 0.6861], ["Ba", 0.5503, 0.3175, 0.7294], ["O", 0.0523, 0.1776, 0.8645], ["N", 0.5017, 0.8252, 0.915], ["O", 0.676, 0.323, 0.9624], ["P", 0.7693, 0.1867, 0.7073], ["O", 0.4566, 0.0286, 0.8423], ["Ba", 0.7442, 0.3368, 0.8201], ["O", 0.2737, 0.1355, 0.9651], ["O", 0.1535, 0.6414, 0.6455], ["P", 0.8212, 0.479, 0.6162], ["O", 0.6749, 0.7917, 0.9644], ["P", 0.3286, 0.3264, 0.6181], ["O", 0.7799, 0.5801, 0.8428], ["O", 0.8274, 0.1782, 0.7909], ["Ba", 0.1791, 0.1027, 0.8262], ["O", 0.0053, 0.4671, 0.9631], ["Ba", 0.6208, 0.9794, 0.7603], ["O", 0.952, 0.5651, 0.8747], ["O", 0.4637, 0.4679, 0.6082], ["P", 0.9091, 0.0999, 0.7952], ["N", 0.3337, 0.1914, 0.6086], ["O", 0.3495, 0.6873, 0.9586], ["O", 0.5744, 0.697, 0.7644], ["Ba", 0.7806, 0.0075, 0.9249], ["O", 0.1489, 0.3445, 0.9642], ["Ba", 0.7623, 0.7245, 0.7998], ["O", 0.1948, 0.8415, 0.7088], ["O", 0.5254, 0.5833, 0.83], ["P", 0.4592, 0.4325, 0.8393], ["O", 0.0614, 0.6137, 0.813], ["P", 0.3586, 0.7, 0.926], ["P", 0.3853, 0.5812, 0.7045], ["Ba", 0.6123, 0.7236, 0.8769], ["O", 0.7592, 0.4757, 0.7735], ["O", 0.9087, 0.7985, 0.6748], ["O", 0.812, 0.134, 0.6063], ["P", 0.245, 0.7573, 0.6255], ["O", 0.329, 0.5564, 0.9146], ["O", 0.9511, 0.4744, 0.6056], ["Ba", 0.1223, 0.9749, 0.6446], ["O", 0.2316, 0.7173, 0.9172], ["O", 0.5267, 0.5247, 0.9649], ["P", 0.8672, 0.5707, 0.7522], ["O", 0.3264, 0.7071, 0.6072], ["O", 0.8871, 0.2031, 0.9652], ["O", 0.3079, 0.5581, 0.7697], ["O", 0.3375, 0.8903, 0.6417], ["N", 0.2346, 0.8945, 0.809], ["Ba", 0.0734, 0.3515, 0.7454], ["Ba", 0.9759, 0.6572, 0.9251], ["O", 0.4845, 0.6444, 0.6802], ["P", 0.1295, 0.754, 0.8268], ["O", 0.1982, 0.336, 0.6061], ["O", 0.6632, 0.646, 0.9234], ["O", 0.1685, 0.0449, 0.7254], ["O", 0.9189, 0.2847, 0.6965], ["O", 0.3871, 0.4215, 0.8667], ["Ba", 0.1134, 0.4508, 0.872], ["O", 0.8728, 0.2367, 0.851], ["Ba", 0.3345, 0.334, 0.9216], ["O", 0.6587, 0.8657, 0.6051], ["Ba", 0.2184, 0.7553, 0.7612], ["N", 0.4121, 0.7107, 0.7266], ["O", 0.5007, 0.0639, 0.9639], ["Ba", 0.7042, 0.7182, 0.6446], ["N", 0.8862, 0.0295, 0.8251], ["P", 0.8994, 0.1122, 0.8535], ["O", 0.4831, 0.2159, 0.9273], ["O", 0.6687, 0.9969, 0.6468], ["Ba", 0.0888, 0.3778, 0.6521], ["Ba", 0.3978, 0.9756, 0.8956], ["O", 0.013, 0.9919, 0.963], ["O", 0.6713, 0.1587, 0.9252], ["P", 0.3754, 0.9069, 0.8235], ["P", 0.0135, 0.3377, 0.9524], ["O", 0.1598, 0.002, 0.9222], ["O", 0.0661, 0.1979, 0.7894], ["N", 0.0354, 0.7911, 0.8454], ["O", 0.864, 0.7306, 0.8848], ["P", 0.4326, 0.6133, 0.7502], ["O", 0.46, 0.8767, 0.8035], ["O", 0.8069, 0.4658, 0.6467], ["O", 0.2722, 0.7688, 0.8436], ["O", 0.8235, 0.6148, 0.6066], ["P", 0.6621, 0.6526, 0.9535], ["P", 0.2714, 0.0013, 0.7149], ["O", 0.9638, 0.9498, 0.608], ["O", 0.7895, 0.5605, 0.7253], ["O", 0.3116, 0.3279, 0.6487], ["O", 0.7405, 0.0334, 0.7098], ["P", 0.6746, 0.0048, 0.6164], ["Ba", 0.5258, 0.189, 0.6451], ["O", 0.0112, 0.3269, 0.9222], ["O", 0.5521, 0.0223, 0.605], ["O", 0.6876, 0.351, 0.6041]]}, "structure_after_r2scan": {"lattice_angstrom": [[9.567, 5.524, 0.0], [-9.567, 5.524, 0.0], [0.0, 0.0, 49.274]], "sites_fractional": [["Ga", 0.9955, 0.4971, 0.5684], ["Ga", 0.1645, 0.8287, 0.57], ["Ga", 0.9971, 0.9954, 0.5733], ["Ga", 0.1695, 0.3302, 0.5693], ["Ga", 0.3316, 0.669, 0.57], ["Ga", 0.3312, 0.1656, 0.5714], ["Ga", 0.4972, 0.4959, 0.57], ["Ga", 0.6679, 0.8362, 0.5679], ["Ga", 0.5034, 0.0008, 0.5683], ["Ga", 0.6653, 0.3328, 0.5665], ["Ga", 0.8356, 0.6653, 0.5689], ["Ga", 0.8332, 0.1633, 0.5687], ["N", 0.1636, 0.6624, 0.5564], ["N", 0.3334, 0.9982, 0.558], ["N", 0.1633, 0.1617, 0.5567], ["N", 0.3338, 0.5031, 0.557], ["N", 0.4981, 0.8318, 0.5558], ["N", 0.4984, 0.3323, 0.5558], ["N", 0.6659, 0.6655, 0.5581], ["N", 0.8349, 0.9993, 0.5557], ["N", 0.6689, 0.1677, 0.5554], ["N", 0.8327, 0.4995, 0.5546], ["N", 0.0008, 0.8304, 0.5568], ["N", 0.0014, 0.3316, 0.5577], ["Ga", 0.1665, 0.6665, 0.5169], ["Ga", 0.3331, 0.0003, 0.5176], ["Ga", 0.1656, 0.1649, 0.5176], ["Ga", 0.3334, 0.5008, 0.5172], ["Ga", 0.4994, 0.8329, 0.5166], ["Ga", 0.4989, 0.3328, 0.5167], ["Ga", 0.6664, 0.6661, 0.5173], ["Ga", 0.8349, 0.0002, 0.5168], ["Ga", 0.6672, 0.1667, 0.5162], ["Ga", 0.8335, 0.5005, 0.5159], ["Ga", 0.0004, 0.8339, 0.5174], ["Ga", 0.0005, 0.3329, 0.5172], ["N", 0.0, 0.5, 0.5037], ["N", 0.1667, 0.8333, 0.5037], ["N", 0.0, 0.0, 0.5037], ["N", 0.1667, 0.3333, 0.5037], ["N", 0.3333, 0.6667, 0.5037], ["N", 0.3333, 0.1667, 0.5037], ["N", 0.5, 0.5, 0.5037], ["N", 0.6667, 0.8333, 0.5037], ["N", 0.5, 0.0, 0.5037], ["N", 0.6667, 0.3333, 0.5037], ["N", 0.8333, 0.6667, 0.5037], ["N", 0.8333, 0.1667, 0.5037], ["Ga", 0.0, 0.5, 0.464], ["Ga", 0.1667, 0.8333, 0.464], ["Ga", 0.0, 0.0, 0.464], ["Ga", 0.1667, 0.3333, 0.464], ["Ga", 0.3333, 0.6667, 0.464], ["Ga", 0.3333, 0.1667, 0.464], ["Ga", 0.5, 0.5, 0.464], ["Ga", 0.6667, 0.8333, 0.464], ["Ga", 0.5, 0.0, 0.464], ["Ga", 0.6667, 0.3333, 0.464], ["Ga", 0.8333, 0.6667, 0.464], ["Ga", 0.8333, 0.1667, 0.464], ["N", 0.1667, 0.6667, 0.451], ["N", 0.3333, 1.0, 0.451], ["N", 0.1667, 0.1667, 0.451], ["N", 0.3333, 0.5, 0.451], ["N", 0.5, 0.8333, 0.451], ["N", 0.5, 0.3333, 0.451], ["N", 0.6667, 0.6667, 0.451], ["N", 0.8333, 1.0, 0.451], ["N", 0.6667, 0.1667, 0.451], ["N", 0.8333, 0.5, 0.451], ["N", 0.0, 0.8333, 0.451], ["N", 1.0, 0.3333, 0.451], ["Ga", 0.1667, 0.6667, 0.4113], ["Ga", 0.3333, 1.0, 0.4113], ["Ga", 0.1667, 0.1667, 0.4113], ["Ga", 0.3333, 0.5, 0.4113], ["Ga", 0.5, 0.8333, 0.4113], ["Ga", 0.5, 0.3333, 0.4113], ["Ga", 0.6667, 0.6667, 0.4113], ["Ga", 0.8333, 1.0, 0.4113], ["Ga", 0.6667, 0.1667, 0.4113], ["Ga", 0.8333, 0.5, 0.4113], ["Ga", 0.0, 0.8333, 0.4113], ["Ga", 1.0, 0.3333, 0.4113], ["N", 0.0, 0.5, 0.3983], ["N", 0.1667, 0.8333, 0.3983], ["N", 0.0, 0.0, 0.3983], ["N", 0.1667, 0.3333, 0.3983], ["N", 0.3333, 0.6667, 0.3983], ["N", 0.3333, 0.1667, 0.3983], ["N", 0.5, 0.5, 0.3983], ["N", 0.6667, 0.8333, 0.3983], ["N", 0.5, 0.0, 0.3983], ["N", 0.6667, 0.3333, 0.3983], ["N", 0.8333, 0.6667, 0.3983], ["N", 0.8333, 0.1667, 0.3983], ["Ga", 0.0, 0.5, 0.3586], ["Ga", 0.1667, 0.8333, 0.3586], ["Ga", 0.0, 0.0, 0.3586], ["Ga", 0.1667, 0.3333, 0.3586], ["Ga", 0.3333, 0.6667, 0.3586], ["Ga", 0.3333, 0.1667, 0.3586], ["Ga", 0.5, 0.5, 0.3586], ["Ga", 0.6667, 0.8333, 0.3586], ["Ga", 0.5, 0.0, 0.3586], ["Ga", 0.6667, 0.3333, 0.3586], ["Ga", 0.8333, 0.6667, 0.3586], ["Ga", 0.8333, 0.1667, 0.3586], ["N", 0.1667, 0.6667, 0.3456], ["N", 0.3333, 1.0, 0.3456], ["N", 0.1667, 0.1667, 0.3456], ["N", 0.3333, 0.5, 0.3456], ["N", 0.5, 0.8333, 0.3456], ["N", 0.5, 0.3333, 0.3456], ["N", 0.6667, 0.6667, 0.3456], ["N", 0.8333, 1.0, 0.3456], ["N", 0.6667, 0.1667, 0.3456], ["N", 0.8333, 0.5, 0.3456], ["N", 0.0, 0.8333, 0.3456], ["N", 1.0, 0.3333, 0.3456], ["H", 0.3333, 1.0, 0.3249], ["H", 0.1667, 0.1667, 0.3249], ["H", 0.3333, 0.5, 0.3249], ["H", 0.5, 0.8333, 0.3249], ["H", 0.6667, 0.6667, 0.3249], ["H", 0.6667, 0.1667, 0.3249], ["H", 0.8333, 0.5, 0.3249], ["H", 0.0, 0.8333, 0.3249], ["H", 1.0, 0.3333, 0.3249], ["Ga", 0.0017, 0.4978, 0.0003], ["Ga", 0.1661, 0.8359, 0.0006], ["Ga", 0.9985, 0.9999, 0.0008], ["Ga", 0.1676, 0.3352, 0.0016], ["Ga", 0.3362, 0.669, 0.9946], ["Ga", 0.3282, 0.1633, 0.0008], ["Ga", 0.5026, 0.5026, 0.0007], ["Ga", 0.6661, 0.8305, 0.0011], ["Ga", 0.5024, 0.0098, 0.9985], ["Ga", 0.6684, 0.334, 0.9992], ["Ga", 0.8323, 0.6672, 0.0027], ["Ga", 0.8389, 0.1721, 0.0017], ["N", 0.1693, 0.6685, 0.0108], ["N", 0.3336, 0.0001, 0.0134], ["N", 0.1642, 0.1675, 0.014], ["N", 0.3358, 0.5046, 0.0119], ["N", 0.4998, 0.8379, 0.0105], ["N", 0.4983, 0.3316, 0.0119], ["N", 0.6658, 0.6663, 0.0153], ["N", 0.8324, 0.0004, 0.0127], ["N", 0.6707, 0.1697, 0.0131], ["N", 0.8353, 0.4996, 0.0126], ["N", 0.9993, 0.8339, 0.014], ["N", 0.0033, 0.3365, 0.015], ["Ga", 0.1678, 0.6669, 0.0516], ["Ga", 0.3338, 1.0, 0.0527], ["Ga", 0.1663, 0.167, 0.0531], ["Ga", 0.3339, 0.5017, 0.052], ["Ga", 0.499, 0.8339, 0.0513], ["Ga", 0.4998, 0.3331, 0.0522], ["Ga", 0.6663, 0.6666, 0.0538], ["Ga", 0.8333, 0.9999, 0.0527], ["Ga", 0.6668, 0.1667, 0.0526], ["Ga", 0.8337, 0.4993, 0.0526], ["Ga", 0.0002, 0.8336, 0.0532], ["Ga", 0.0005, 0.3339, 0.0537], ["N", 0.0, 0.5, 0.0657], ["N", 0.1667, 0.8333, 0.0657], ["N", 0.0, 0.0, 0.0657], ["N", 0.1667, 0.3333, 0.0657], ["N", 0.3333, 0.6667, 0.0657], ["N", 0.3333, 0.1667, 0.0657], ["N", 0.5, 0.5, 0.0657], ["N", 0.6667, 0.8333, 0.0657], ["N", 0.5, 0.0, 0.0657], ["N", 0.6667, 0.3333, 0.0657], ["N", 0.8333, 0.6667, 0.0657], ["N", 0.8333, 0.1667, 0.0657], ["Ga", 0.0, 0.5, 0.1054], ["Ga", 0.1667, 0.8333, 0.1054], ["Ga", 0.0, 0.0, 0.1054], ["Ga", 0.1667, 0.3333, 0.1054], ["Ga", 0.3333, 0.6667, 0.1054], ["Ga", 0.3333, 0.1667, 0.1054], ["Ga", 0.5, 0.5, 0.1054], ["Ga", 0.6667, 0.8333, 0.1054], ["Ga", 0.5, 0.0, 0.1054], ["Ga", 0.6667, 0.3333, 0.1054], ["Ga", 0.8333, 0.6667, 0.1054], ["Ga", 0.8333, 0.1667, 0.1054], ["N", 0.1667, 0.6667, 0.1184], ["N", 0.3333, 1.0, 0.1184], ["N", 0.1667, 0.1667, 0.1184], ["N", 0.3333, 0.5, 0.1184], ["N", 0.5, 0.8333, 0.1184], ["N", 0.5, 0.3333, 0.1184], ["N", 0.6667, 0.6667, 0.1184], ["N", 0.8333, 1.0, 0.1184], ["N", 0.6667, 0.1667, 0.1184], ["N", 0.8333, 0.5, 0.1184], ["N", 0.0, 0.8333, 0.1184], ["N", 1.0, 0.3333, 0.1184], ["Ga", 0.1667, 0.6667, 0.1581], ["Ga", 0.3333, 1.0, 0.1581], ["Ga", 0.1667, 0.1667, 0.1581], ["Ga", 0.3333, 0.5, 0.1581], ["Ga", 0.5, 0.8333, 0.1581], ["Ga", 0.5, 0.3333, 0.1581], ["Ga", 0.6667, 0.6667, 0.1581], ["Ga", 0.8333, 1.0, 0.1581], ["Ga", 0.6667, 0.1667, 0.1581], ["Ga", 0.8333, 0.5, 0.1581], ["Ga", 0.0, 0.8333, 0.1581], ["Ga", 1.0, 0.3333, 0.1581], ["N", 0.0, 0.5, 0.1711], ["N", 0.1667, 0.8333, 0.1711], ["N", 0.0, 0.0, 0.1711], ["N", 0.1667, 0.3333, 0.1711], ["N", 0.3333, 0.6667, 0.1711], ["N", 0.3333, 0.1667, 0.1711], ["N", 0.5, 0.5, 0.1711], ["N", 0.6667, 0.8333, 0.1711], ["N", 0.5, 0.0, 0.1711], ["N", 0.6667, 0.3333, 0.1711], ["N", 0.8333, 0.6667, 0.1711], ["N", 0.8333, 0.1667, 0.1711], ["Ga", 0.0, 0.5, 0.2108], ["Ga", 0.1667, 0.8333, 0.2108], ["Ga", 0.0, 0.0, 0.2108], ["Ga", 0.1667, 0.3333, 0.2108], ["Ga", 0.3333, 0.6667, 0.2108], ["Ga", 0.3333, 0.1667, 0.2108], ["Ga", 0.5, 0.5, 0.2108], ["Ga", 0.6667, 0.8333, 0.2108], ["Ga", 0.5, 0.0, 0.2108], ["Ga", 0.6667, 0.3333, 0.2108], ["Ga", 0.8333, 0.6667, 0.2108], ["Ga", 0.8333, 0.1667, 0.2108], ["N", 0.1667, 0.6667, 0.2238], ["N", 0.3333, 1.0, 0.2238], ["N", 0.1667, 0.1667, 0.2238], ["N", 0.3333, 0.5, 0.2238], ["N", 0.5, 0.8333, 0.2238], ["N", 0.5, 0.3333, 0.2238], ["N", 0.6667, 0.6667, 0.2238], ["N", 0.8333, 1.0, 0.2238], ["N", 0.6667, 0.1667, 0.2238], ["N", 0.8333, 0.5, 0.2238], ["N", 0.0, 0.8333, 0.2238], ["N", 1.0, 0.3333, 0.2238], ["H", 0.3333, 1.0, 0.2445], ["H", 0.1667, 0.1667, 0.2445], ["H", 0.3333, 0.5, 0.2445], ["H", 0.5, 0.8333, 0.2445], ["H", 0.6667, 0.6667, 0.2445], ["H", 0.6667, 0.1667, 0.2445], ["H", 0.8333, 0.5, 0.2445], ["H", 0.0, 0.8333, 0.2445], ["H", 1.0, 0.3333, 0.2445], ["O", 0.9541, 0.7284, 0.7639], ["O", 0.8782, 0.9838, 0.774], ["Ba", 0.9828, 0.6087, 0.6887], ["O", 0.7984, 0.9828, 0.8723], ["P", 0.1474, 0.9957, 0.9524], ["O", 0.1587, 0.7978, 0.6075], ["N", 0.4332, 0.5068, 0.7324], ["Ba", 0.8951, 0.872, 0.7228], ["O", 0.6654, 0.1968, 0.6905], ["O", 0.2499, 0.516, 0.6989], ["P", 0.582, 0.2007, 0.9435], ["O", 0.9998, 0.5435, 0.7465], ["O", 0.1516, 0.8651, 0.9635], ["O", 0.7581, 0.2383, 0.7377], ["P", 0.9248, 0.6422, 0.8592], ["O", 0.3809, 0.0397, 0.7363], ["O", 0.3498, 0.0762, 0.6869], ["N", 0.4737, 0.3254, 0.8124], ["O", 0.8044, 0.6566, 0.9656], ["Ba", 0.4828, 0.9059, 0.6885], ["Ba", 0.5539, 0.3293, 0.74], ["O", 0.0574, 0.1651, 0.8674], ["N", 0.4997, 0.8233, 0.9158], ["O", 0.6765, 0.3297, 0.9621], ["P", 0.7786, 0.1961, 0.7088], ["O", 0.4573, 0.0845, 0.8474], ["Ba", 0.7356, 0.3062, 0.8202], ["O", 0.2696, 0.1319, 0.9647], ["O", 0.1526, 0.6377, 0.6454], ["P", 0.8201, 0.482, 0.6165], ["O", 0.6853, 0.8004, 0.9645], ["P", 0.3355, 0.3286, 0.6181], ["O", 0.8357, 0.5711, 0.8339], ["O", 0.8684, 0.1921, 0.7905], ["Ba", 0.2051, 0.1098, 0.8296], ["O", 0.0043, 0.4623, 0.9627], ["Ba", 0.6471, 0.9885, 0.7626], ["O", 0.9534, 0.5364, 0.8748], ["O", 0.4684, 0.4703, 0.6076], ["P", 0.9403, 0.1046, 0.7955], ["N", 0.3386, 0.1927, 0.6087], ["O", 0.3476, 0.6703, 0.9582], ["O", 0.5864, 0.7089, 0.7691], ["Ba", 0.7705, 0.0091, 0.9231], ["O", 0.1459, 0.3369, 0.9641], ["Ba", 0.7862, 0.7354, 0.8022], ["O", 0.1965, 0.8425, 0.7094], ["O", 0.5507, 0.5869, 0.8307], ["P", 0.4675, 0.4283, 0.8321], ["O", 0.1455, 0.6232, 0.8213], ["P", 0.3591, 0.6914, 0.9252], ["P", 0.4036, 0.596, 0.7087], ["Ba", 0.6041, 0.7137, 0.8777], ["O", 0.7761, 0.4749, 0.7748], ["O", 0.9112, 0.795, 0.6749], ["O", 0.8111, 0.1321, 0.6063], ["P", 0.2477, 0.7547, 0.6261], ["O", 0.3391, 0.5521, 0.9125], ["O", 0.9502, 0.4783, 0.6057], ["Ba", 0.1242, 0.9711, 0.6463], ["O", 0.2266, 0.7007, 0.9174], ["O", 0.5394, 0.5339, 0.9637], ["P", 0.8813, 0.5745, 0.7538], ["O", 0.3255, 0.7018, 0.6073], ["O", 0.8834, 0.199, 0.9648], ["O", 0.3187, 0.5754, 0.7731], ["O", 0.3434, 0.8852, 0.6424], ["N", 0.2684, 0.9029, 0.8122], ["Ba", 0.0864, 0.3575, 0.7486], ["Ba", 0.9657, 0.6402, 0.9225], ["O", 0.5044, 0.6555, 0.6844], ["P", 0.1866, 0.7656, 0.8323], ["O", 0.2036, 0.3379, 0.6067], ["O", 0.6914, 0.6675, 0.9233], ["O", 0.1626, 0.0482, 0.7202], ["O", 0.9283, 0.2978, 0.6984], ["O", 0.372, 0.3847, 0.8575], ["Ba", 0.1201, 0.4432, 0.8668], ["O", 0.8791, 0.2218, 0.851], ["Ba", 0.2985, 0.3069, 0.9161], ["O", 0.66, 0.8645, 0.6052], ["Ba", 0.2295, 0.7687, 0.7623], ["N", 0.4318, 0.7279, 0.7302], ["O", 0.5009, 0.0704, 0.9634], ["Ba", 0.7039, 0.7178, 0.6463], ["N", 0.9096, 0.0276, 0.8249], ["P", 0.9091, 0.0998, 0.854], ["O", 0.4774, 0.2248, 0.928], ["O", 0.6687, 0.9948, 0.6471], ["Ba", 0.1132, 0.386, 0.6559], ["Ba", 0.3851, 0.9664, 0.8987], ["O", 0.0099, 0.9881, 0.9631], ["O", 0.6669, 0.1685, 0.924], ["P", 0.4175, 0.9608, 0.8285], ["P", 0.0121, 0.3323, 0.9521], ["O", 0.1539, 0.9986, 0.9221], ["O", 0.0987, 0.1976, 0.7906], ["N", 0.0776, 0.7813, 0.8508], ["O", 0.8516, 0.6932, 0.8785], ["P", 0.4457, 0.6275, 0.7543], ["O", 0.5371, 0.9774, 0.8111], ["O", 0.8042, 0.4707, 0.6468], ["O", 0.3455, 0.8208, 0.8487], ["O", 0.8219, 0.6172, 0.6063], ["P", 0.6762, 0.6632, 0.9533], ["P", 0.2701, 0.0044, 0.7134], ["O", 0.9741, 0.9582, 0.6084], ["O", 0.8, 0.5669, 0.7274], ["O", 0.3256, 0.3345, 0.6488], ["O", 0.7536, 0.044, 0.711], ["P", 0.6744, 0.003, 0.6168], ["Ba", 0.5319, 0.1937, 0.6466], ["O", 0.0129, 0.3208, 0.922], ["O", 0.5521, 0.0205, 0.6052], ["O", 0.6877, 0.3532, 0.6042]]}, "definitions": "The barrier for holes is the channel's valence edge less the insulator's, and that for electrons is the insulator's conduction edge less the channel's. By our own rule, the glass's valence edge passes over one filled level for every 20 anions, which in oxides usually puts it 0.2 to 0.7 eV under the highest, and with nitrogen can put it further. Its conduction edge passes over up to as many empty levels that are spread over fewer than ten atoms.", "run_times": ["r²SCAN and HSE06 on the channel's crystal (4 atoms): 11 s on 16 vCPUs (Intel Xeon).", "melt, quench and vibrations of the glass with PET-MAD, 6 runs (101 atoms): 1,425 to 1,992 s each on 4 vCPUs (AMD EPYC).", "r²SCAN relaxation of the glass in the DFT code, 4 runs (101 atoms): 252 to 942 s each on 16 vCPUs (Intel Xeon).", "levels of the glass in the DFT code, once with HSE06 and twice with dielectric-dependent PBE0, 4 runs (101 atoms): 474 to 612 s each on 16 vCPUs (Intel Xeon).", "r²SCAN relaxation of the glass in the DFT code, with no result, 2 runs: 806 to 1,921 s each on 16 vCPUs (Intel Xeon).", "melt and quench of the insulator on the channel with PET-MAD, 10 runs (283 atoms): 551 to 1,664 s each on 16 vCPUs (AMD EPYC, Intel Xeon).", "r²SCAN relaxation of the stack in the DFT code, 10 runs (373 atoms): 725 to 2,086 s each on 16 vCPUs (Intel Xeon)."]}